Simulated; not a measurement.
{"formula": "Ba2In4Sn3Ge", "space_group": "P-4m2", "property": "plasma frequency and Fermi velocity", "method": {"name": "r²SCAN", "program": "The DFT code and BoltzTraP2 26.3.1", "known_error": "In our tests on 28 metals, its plasma frequencies missed the measured ones by 13% in the median and were mostly too high, most of all in the magnets Fe and FeSn, at 1.7 and 2.6 times the measured."}, "notes": ["BoltzTraP2 interpolated the bands from 75 irreducible k-points. The sums over the Fermi surface are at 300 K, without spin–orbit coupling. The plasma frequency is Drude's, unscreened. All electrons are taken to have one mean free path λ, which isn't calculated. Correlations that make electrons heavier are left out.", "The remaining notes are on the crystal's structure and ground state.", "r²SCAN puts grey tin, the reference for Sn, about 0.1 eV per atom too far below white tin, the metal (against the real difference in Mehl et al., arXiv:2010.07168). So a metal's formation energy can be about 0.1 eV too high for each Sn atom, as our fit to measured intermetallics also finds, with a wide scatter. That changes its energy above the hull only where elemental Sn is a competing phase."], "values": {"plasma_frequency_eV": 5.03, "rms_fermi_velocity_1e5_m_per_s": 9.4, "resistivity_times_mean_free_path_1e-16_ohm_m2": 21.0, "lowest_plasma_frequency_eV": 1.3, "highest_plasma_frequency_eV": 6.09, "resistivity_times_mean_free_path_along_best_axis_1e-16_ohm_m2": 14.8, "resistivity_times_mean_free_path_along_worst_axis_1e-16_ohm_m2": 129}, "structure": {"cell": {"a": 5.286, "c": 10.95}, "sites": [["Ba", "2g", 0, 0.5, 0.2618], ["In", "1a", 0, 0, 0], ["In", "1b", 0.5, 0.5, 0], ["In", "2g", 0, 0.5, 0.6105], ["Sn", "1c", 0.5, 0.5, 0.5], ["Sn", "2g", 0, 0.5, 0.8721], ["Ge", "1d", 0, 0, 0.5]], "relaxed_in": "r²SCAN", "starting_structure": "a calculated one from the Alexandria database"}, "ground_state": {"method": "r²SCAN", "program": "dft", "energy_above_hull_meV_per_atom": 42, "magnetic_order": "none"}, "notes_on_the_results": {"notes": ["The plasma frequency is 6.09 eV in the ab plane and 1.30 along c, with a root mean square of 5.03. On their own k-mesh, these sums have 0.33 states per eV and atom at the Fermi level.", "The resistivity times λ is 14.8 × 10⁻¹⁶ Ω m² in the ab plane and 129 along c, with a harmonic mean of 21.0."]}, "run_times": {"this_property": ["r²SCAN single point with band energies (10 atoms, 144 k-points, bands at 40 k-points): 28 s on 4 vCPUs (AMD EPYC).", "r²SCAN single point with band energies, 2 runs (10 atoms, 144 k-points): 23 s (bands at 75 k-points) and 45 s (bands at 320 k-points) on 16 vCPUs (AMD EPYC).", "BoltzTraP2, band interpolation and Boltzmann transport, 2 runs (10 atoms, 6 bands): 5 s (40 irreducible k-points) and 6 s (75 irreducible k-points) on 4 vCPUs (AMD EPYC).", "Together these used 21 vCPU-minutes."]}}